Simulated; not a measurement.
{"formula": "MnMoO4", "space_group": "P2/c", "property": "relaxed structure and ground state", "method": {"name": "r²SCAN+D3", "program": "dft", "in_general": "The crystal is relaxed with density functional theory in a plane-wave PAW code, using r²SCAN+D3, with spin. That is r²SCAN, a meta-GGA functional, with the D3(BJ) correction for dispersion forces. DFT starts from a learned potential's guess (PET-MAD or PET-OMat) where that lies near the starting structure, and from the starting structure too where the guess goes far. A few collinear magnetic orders are tried wherever a moment survives, and the relaxation keeps the starting symmetry unless such an order lowers it. All this is at 0 K, for perfectly ordered crystals, without zero-point energy, spin–orbit coupling or a Hubbard U. D3 adds an attraction between pairs of atoms, whose strength goes by their elements and their numbers of neighbours. It is used with Becke–Johnson damping and without its three-body term. D4 has one, but its pair terms differ too, since they depend on charges and have other fitted numbers. In the binding between layers, chains or molecules, that difference outweighed the triples in about half of 38 crystals that we compared. For some elements the pairs' strength can change abruptly with the number of neighbours, which put steps of up to 75 meV per atom in the energies of their measured crystals as we scaled the cells. Such steps turned up with Cr, Mn, Fe, Co, Ni, Ge, Mo, Tc, Ru, Pd, In, Sn, W, Re, Tl and Pb, though seldom with some of them.", "caveats": ["This is the dense wolframite form. The usual form is in C2/m, and is calculated apart."]}, "notes": ["The dispersion term of r²SCAN+D3 can change abruptly with an atom's number of neighbours. As we scaled measured crystals' cells, this put steps of up to 75 meV per atom in the energies of some with Mn, and of up to 13 meV per atom in the energies of some with Mo. We didn't check this crystal or its elements' references for such a step. One could make its cell and energy wrong."], "caution": "Some of these results are doubtful; see the notes after them.", "values": {"volume_Å3_per_atom": 11.05, "density_g_per_cm3": 5.38, "formation_energy_eV_per_atom": -2.187, "band_gap_eV": 1.16, "least_direct_gap_eV": 1.22, "magnetic_order": "antiferromagnetic", "net_spin_moment_μB_per_formula_unit": 0.0, "largest_atomic_spin_moment_μB": 3.93}, "structure": {"cell": {"a": 4.719, "b": 5.697, "c": 4.932, "beta": 90.54}, "sites": [["Mn", "2e", 0, 0.1817, 0.25], ["Mo", "2f", 0.5, 0.6859, 0.25], ["O", "4g", 0.2437, 0.1214, 0.5984], ["O", "4g", 0.2825, 0.3946, 0.0575]], "relaxed_in": "r²SCAN+D3", "starting_structure": "a calculated one from the Materials Project", "before_relaxation": {"space_group": "P2/c", "cell": {"a": 4.749, "b": 5.729, "c": 4.951, "beta": 90.59}, "sites": [["Mn", "2e", 0, 0.182, 0.25], ["Mo", "2f", 0.5, 0.6852, 0.25], ["O", "4g", 0.2451, 0.1232, 0.6006], ["O", "4g", 0.2846, 0.3942, 0.0577]]}}, "notes_on_the_results": {"notes": ["Relaxed MnMoO₄: space group P2/c, 12 atoms in the primitive cell, 11.05 Å³ per atom, 5.38 g/cm³", "Neighbours: Mn has 6 O (2 at 2.04, 2 at 2.09 and 2 at 2.21 Å) [MnO₆ octahedron, angles 77 to 107°]. Mo has 6 O (2 at 1.79, 2 at 1.90 and 2 at 2.17 Å) [MoO₆ octahedron, uneven bonds, angles 74 to 104°]. O1 has 1 Mo at 1.79 Å and 2 Mn at 2.09 and 2.21 Å. O2 has 2 Mo at 1.90 and 2.17 Å and 1 Mn at 2.04 Å. The shortest Mn–Mn distance is 3.22 Å, Mo–Mo 3.25 Å and Mn–Mo 3.48 Å.", "Formation energy: −2.187 eV per atom, from antiferromagnetic δ-Mn (space group Im-3m, not its usual form), bcc Mo (space group Im-3m) and O₂ molecules.", "D3's coefficients for Mn aren't steady in this crystal. As its lengths go from 85% to 102%, their change moves D3's energy by 31 meV per atom, by the program s-dftd3. In our tests of HSE06+D3, crystals in which it moved by over 8 meV per atom typically came out 2% larger in volume than in r²SCAN+rVV10, and others 3% smaller. So this cell and its energy may be false.", "Magnetism: antiferromagnetic, with no net moment. Spins are parallel out to 4.39 Å, and opposed in all of the Mn–Mn pairs at 4.72 Å and in none at 4.93 Å. The spins form alternating (100) layers, 4.7 Å apart. The moments within atomic spheres, whose radii are about 0.4 of each atom's shortest bond and so grow with it, are Mn ±3.93 μB.", "This is the lowest state found from 14 collinear starts. On the structure relaxed from parallel spins, rougher runs with fewer k-points give the states these energies in meV per Mn, by the share of Mn–Mn pairs that are opposed: this order (none at 3.23 Å, none at 4.38 Å and all at 4.73 Å), −37; none at 3.23 Å, all at 4.38 Å and all at 4.73 Å, −30; half at 3.23 Å, half at 4.38 Å and half at 4.73 Å, −28; half at 3.23 Å, half at 4.38 Å and all at 4.73 Å, −26; all at 3.23 Å, all at 4.38 Å and none at 4.73 Å, −20; parallel, 0. With each relaxed and with the full k-points, this state lies 38 meV per Mn below parallel spins. The list leaves out further states, from −25 up.", "Band gap (r²SCAN+D3): 1.16 eV, indirect. The least direct gap is 1.22 eV. That is in the zone of the magnetic cell, which is twice as large as the crystal's primitive cell and folds its bands."], "on_the_method": {"caveats": ["D3's coefficients for Mn aren't steady in this crystal. As its lengths go from 85% to 102%, their change moves D3's energy by 31 meV per atom, by the program s-dftd3. In our tests of HSE06+D3, crystals in which it moved by over 8 meV per atom typically came out 2% larger in volume than in r²SCAN+rVV10, and others 3% smaller. So this cell and its energy may be false.", "D3's coefficients change steeply with this crystal's size, which may have given it a false cell, energy, modulus or magnetic order."]}}, "run_times": {"this_calculation": ["r²SCAN+D3 single point, 6 runs (12 atoms, spin-polarised): from 12 s to 16 s (both of those: 90 k-points, light settings) on 4 vCPUs (Intel Xeon), summing to 84 s.", "r²SCAN+D3 single point, 15 runs (spin-polarised): from 5 s (24 atoms, 45 k-points, light settings) to 17 s (24 atoms, 144 k-points) on 16 vCPUs, summing to 2.2 min.", "r²SCAN+D3 relaxation, 3 runs (spin-polarised): from 6 s (12 atoms, 150 k-points, 2 steps) to 10 s (24 atoms, 36 k-points, 6 steps) on 16 vCPUs, summing to 26 s.", "r²SCAN+D3 single point with band energies, 3 runs (24 atoms, 144 k-points, spin-polarised): from 15 s (bands at 25 k-points) to 29 s (bands at 95 k-points) on 16 vCPUs (AMD EPYC), summing to 69 s.", "s-dftd3, D3 dispersion energies at several volumes (12 atoms): 1 s on 4 vCPUs (Intel Xeon).", "Together these used 67 vCPU-minutes."]}}